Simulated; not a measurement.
{"series": "Scattering at the faces of Cu (fcc), with a thin quenched layer of Ru", "what_changes": "the face", "about": "These values are gathered from the members' own records, and the series may have further members that aren't given here. A pair of members is compared in the methods that have both. The methods disagree on it if two put it in opposite orders, each by more than any stated margin, and it's otherwise too close to tell if one is within that margin. Signs are counted likewise. A percentage is null where the mean size is within the margin. Agreement between methods doesn't show that they're right.", "quantities": [{"quantity": "drift_lost", "methods_and_checks": ["Plane-wave PAW DFT in the DFT code gave the probabilities with which the face reflects each Bloch state at the Fermi level of a half-infinite crystal into each other one. Boltzmann's equation then gave what that costs a current along the face, with the crystal's own band velocities and one mean free path for all states. Nothing is fitted. Structures were relaxed in r²SCAN (with rVV10 under a sheet), in cells about 1 nm wide, but for steps and ordered layers. A learned potential first relaxed any defects and roughness, and annealed or melted any cover that was laid at random, which may have ordered. All methods share those structures. Faces and their endings were chosen by their geometry, and not by their energies. drift_lost is 0 for a face that keeps every electron's velocity along it, and 1 for a diffuse one, and it passes 1 where electrons are turned back. One minus it is the specularity that gives a thick film the same resistivity under Fuchs' boundary condition on this crystal's own Fermi surface. That isn't the one that the free-electron formula would fit, nor the share that keeps its wavevector. The added resistivity times the thickness is for one such face on a film that is much thicker than the mean free path, and doesn't depend on that path. Both are means over the current's directions in the face, unless one is named. A point defect's cross-section is the rise in drift_lost over the flat bare face's, times the area for each defect. The atoms are frozen. Left out are roughness on scales beyond the cell, any conduction by surface states or by a covering layer itself, collisions while an electron lingers at the face, and a thin film's own quantised bands. This method missed its lab check. The main method differed from 14 measured rises in resistivity of thin single-crystal films, of 6 elemental metals, by a factor of 1.8 on average (all too low), with a guessed roughness or cover and the other face diffuse. In the one magnet it was over fourfold too low. It differed from 12 measured effects of covering or roughening a face by a factor of 2.0 on average, and on differences between one metal's covers did hardly better than predicting none. Nearly all of those measurements are from one laboratory. No compound has a firm check. Earlier calculations of scattering at faces missed too. For adsorbates in eight small cells, a cutoff of 570 eV, a thicker slab and a denser self-consistent mesh each moved drift_lost by at most 1.5%, four times the summed k-points by at most 3% (but one bare face's by 7%), and a deeper and finer relaxation by at most 6%. Cells 1.5 times as wide moved it by at most 3% for four rough faces and by +13% for an oxidised one, and raised four lone adsorbates' cross-sections by 0 to 23%. A smearing of 0.2 eV can itself change a face's reflections. Quantum wave packets, in tight-binding models fitted to DFT, were run on wide unrelaxed films 4 to 10 nm thick, with a lifetime of 15 fs. Their rise over the bulk's resistivity was the following multiple of this model's for the same finite film: 1.07 to 1.4 for rough Cu(111) and Cu(100), 1.4 to 1.6 for rough Rh(111), 1.6 to 2.4 for rough Mo(100), 0.8 to 0.9 for flat Cu(111), 1.2 to 1.3 for flat Rh(111), and 1.6 to 1.9 for flat Mo(100). On flat Cu(100) they gave a rise of 2 to 4%, where this model gives under 0.5%."], "members": [{"member": "Cu(111)", "note": "So thin a metal can crystallise as it cools, and its scattering then hangs on how its count of atoms fits the cell. Here each sample formed planes, of 13+13+1 atoms.", "r²SCAN": 0.699, "PBEsol": 0.708, "LAK": 0.696}, {"member": "Cu(100)", "note": "So thin a metal can crystallise as it cools, and its scattering then hangs on how its count of atoms fits the cell. Here each sample formed planes, of 15+16 or 15+1+15 atoms.", "r²SCAN": 0.923, "PBEsol": 0.919, "LAK": 0.924}, {"member": "Cu(110)", "note": "So thin a metal can crystallise as it cools, and its scattering then hangs on how its count of atoms fits the cell. Here each sample formed planes, of 16+16+1 atoms.", "r²SCAN": 0.82, "PBEsol": 0.82, "LAK": 0.815}], "agreement": {"margin": 0.02, "all methods": {"on_each_member's_sign": {"agree": 3, "disagree": 0}, "on_each_pair's_order": {"agree": 3, "disagree": 0}}, "PBEsol against r²SCAN": {"on_each_member's_sign": {"agree": 3, "disagree": 0}, "on_each_pair's_order": {"agree": 3, "disagree": 0}, "mean_difference": 0.00167, "mean_absolute_difference_as_percent_of_the_mean_size": 0.5, "mean_absolute_difference_in_changes_between_members_as_percent_of_their_mean_size": 5.8}, "LAK against r²SCAN": {"on_each_member's_sign": {"agree": 3, "disagree": 0}, "on_each_pair's_order": {"agree": 3, "disagree": 0}, "mean_difference": -0.00233, "mean_absolute_difference_as_percent_of_the_mean_size": 0.4, "mean_absolute_difference_in_changes_between_members_as_percent_of_their_mean_size": 2.7}}}, {"quantity": "one face's added resistivity times the film's thickness, in µΩ cm nm", "methods_and_checks": ["Plane-wave PAW DFT in the DFT code gave the probabilities with which the face reflects each Bloch state at the Fermi level of a half-infinite crystal into each other one. Boltzmann's equation then gave what that costs a current along the face, with the crystal's own band velocities and one mean free path for all states. Nothing is fitted. Structures were relaxed in r²SCAN (with rVV10 under a sheet), in cells about 1 nm wide, but for steps and ordered layers. A learned potential first relaxed any defects and roughness, and annealed or melted any cover that was laid at random, which may have ordered. All methods share those structures. Faces and their endings were chosen by their geometry, and not by their energies. drift_lost is 0 for a face that keeps every electron's velocity along it, and 1 for a diffuse one, and it passes 1 where electrons are turned back. One minus it is the specularity that gives a thick film the same resistivity under Fuchs' boundary condition on this crystal's own Fermi surface. That isn't the one that the free-electron formula would fit, nor the share that keeps its wavevector. The added resistivity times the thickness is for one such face on a film that is much thicker than the mean free path, and doesn't depend on that path. Both are means over the current's directions in the face, unless one is named. A point defect's cross-section is the rise in drift_lost over the flat bare face's, times the area for each defect. The atoms are frozen. Left out are roughness on scales beyond the cell, any conduction by surface states or by a covering layer itself, collisions while an electron lingers at the face, and a thin film's own quantised bands. This method missed its lab check. The main method differed from 14 measured rises in resistivity of thin single-crystal films, of 6 elemental metals, by a factor of 1.8 on average (all too low), with a guessed roughness or cover and the other face diffuse. In the one magnet it was over fourfold too low. It differed from 12 measured effects of covering or roughening a face by a factor of 2.0 on average, and on differences between one metal's covers did hardly better than predicting none. Nearly all of those measurements are from one laboratory. No compound has a firm check. Earlier calculations of scattering at faces missed too. For adsorbates in eight small cells, a cutoff of 570 eV, a thicker slab and a denser self-consistent mesh each moved drift_lost by at most 1.5%, four times the summed k-points by at most 3% (but one bare face's by 7%), and a deeper and finer relaxation by at most 6%. Cells 1.5 times as wide moved it by at most 3% for four rough faces and by +13% for an oxidised one, and raised four lone adsorbates' cross-sections by 0 to 23%. A smearing of 0.2 eV can itself change a face's reflections. Quantum wave packets, in tight-binding models fitted to DFT, were run on wide unrelaxed films 4 to 10 nm thick, with a lifetime of 15 fs. Their rise over the bulk's resistivity was the following multiple of this model's for the same finite film: 1.07 to 1.4 for rough Cu(111) and Cu(100), 1.4 to 1.6 for rough Rh(111), 1.6 to 2.4 for rough Mo(100), 0.8 to 0.9 for flat Cu(111), 1.2 to 1.3 for flat Rh(111), and 1.6 to 1.9 for flat Mo(100). On flat Cu(100) they gave a rise of 2 to 4%, where this model gives under 0.5%."], "members": [{"member": "Cu(111)", "note": "So thin a metal can crystallise as it cools, and its scattering then hangs on how its count of atoms fits the cell. Here each sample formed planes, of 13+13+1 atoms.", "r²SCAN": 8.16, "PBEsol": 8.18, "LAK": 8.17}, {"member": "Cu(100)", "note": "So thin a metal can crystallise as it cools, and its scattering then hangs on how its count of atoms fits the cell. Here each sample formed planes, of 15+16 or 15+1+15 atoms.", "r²SCAN": 10.54, "PBEsol": 10.54, "LAK": 10.54}, {"member": "Cu(110)", "note": "So thin a metal can crystallise as it cools, and its scattering then hangs on how its count of atoms fits the cell. Here each sample formed planes, of 16+16+1 atoms.", "r²SCAN": 10.79, "PBEsol": 10.75, "LAK": 10.74}], "agreement": {"margin": 0.3, "all methods": {"on_each_member's_sign": {"agree": 3, "disagree": 0}, "on_each_pair's_order": {"agree": 2, "disagree": 0, "too_close_to_tell": 1}}, "PBEsol against r²SCAN": {"on_each_member's_sign": {"agree": 3, "disagree": 0}, "on_each_pair's_order": {"agree": 2, "disagree": 0, "too_close_to_tell": 1}, "mean_difference": -0.00667, "mean_absolute_difference_as_percent_of_the_mean_size": 0.2, "mean_absolute_difference_in_changes_between_members_as_percent_of_their_mean_size": 2.3}, "LAK against r²SCAN": {"on_each_member's_sign": {"agree": 3, "disagree": 0}, "on_each_pair's_order": {"agree": 2, "disagree": 0, "too_close_to_tell": 1}, "mean_difference": -0.0133, "mean_absolute_difference_as_percent_of_the_mean_size": 0.2, "mean_absolute_difference_in_changes_between_members_as_percent_of_their_mean_size": 2.3}}}]}